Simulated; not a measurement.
{"formula": "Sr2SnSbP", "space_group": "P2_1/m", "property": "spin–orbit splittings at the band edges", "method": {"name": "r²SCAN with spin–orbit coupling", "program": "dft", "known_error": "In our tests on 11 semiconductors with no atom heavier than tellurium, r²SCAN's split-off energies were typically 5% under the measured ones (in Carrier and Wei, arXiv:cond-mat/0403409), while its gaps are usually too narrow, and its spin splittings have had only one test against measurement (Sakano et al., arXiv:1205.3005)."}, "notes": ["The bands, and so the gap, were made self-consistent with spin–orbit coupling, with no atom moved.", "The crystal has an inversion, which with time reversal keeps every level twofold, so no band's spins are split.", "Coordinates of k are in the reciprocal axes of the conventional cell.", "The remaining notes are on the crystal's structure and ground state.", "Without spin–orbit coupling, a narrow gap in r²SCAN+rVV10 of a compound of Sb, Te, Hg or Tl can be too wide as well as too narrow."], "values": {"r²SCAN_gap_without_the_coupling_eV": 0.68, "r²SCAN_gap_with_the_coupling_eV": 0.64, "valence_top_at": "Γ", "conduction_bottom_at": "zone-boundary point k = (0.5, 0, 0)", "valence_spin_splitting_meV": 0, "valence_spin_splitting_coefficient_α_eV_Å": 0, "conduction_spin_splitting_meV": 0, "conduction_spin_splitting_coefficient_α_eV_Å": 0}, "structure": {"cell": {"a": 7.057, "b": 4.437, "c": 11.071, "beta": 107.01}, "sites": [["Sr", "2e", 0.1554, 0.25, 0.3721], ["Sr", "2e", 0.7778, 0.25, 0.0128], ["Sn", "2e", 0.3347, 0.25, 0.7797], ["Sb", "2e", 0.6598, 0.25, 0.3852], ["P", "2e", 0.9901, 0.25, 0.8208]], "relaxed_in": "r²SCAN+rVV10", "starting_structure": "a calculated one from the Alexandria database"}, "ground_state": {"method": "r²SCAN+rVV10", "program": "dft", "energy_above_hull_meV_per_atom": 66, "magnetic_order": "none"}, "notes_on_the_results": {"notes": ["Without the coupling, neither edge is a threefold level that lies clear of the other bands, so no split-off energy is given."]}, "run_times": {"this_property": ["r²SCAN single point, 2 runs (10 atoms): 10 s (36 k-points) and 17 s (120 k-points) on 4 vCPUs (AMD EPYC).", "r²SCAN single point with band energies, 2 runs (10 atoms, 72 k-points): 10 s (bands at 50 k-points) and 14 s (bands at 125 k-points) on 16 vCPUs (AMD EPYC).", "r²SCAN+SOC single point with band energies (10 atoms, 50 k-points, with a search for the band edges over many further k-points): 18 s on 16 vCPUs (AMD EPYC).", "Together these used 13 vCPU-minutes."]}}